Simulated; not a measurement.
{"formula": "Dy3Ni6Si2", "space_group": "Im-3m", "property": "plasma frequency and Fermi velocity", "method": {"name": "r²SCAN", "program": "Our DFT code and BoltzTraP2 26.3.1", "known_error": "In our tests on 28 metals, its plasma frequencies missed the measured ones by 13% in the median and were mostly too high, most of all in the magnets Fe and FeSn, at 1.7 and 2.6 times the measured."}, "notes": ["BoltzTraP2 interpolated the bands from 1059 irreducible k-points. The sums over the Fermi surface are at 300 K, without spin–orbit coupling. The plasma frequency is Drude's, unscreened. All electrons are taken to have one mean free path λ, which isn't calculated. Correlations that make electrons heavier are left out.", "The remaining notes are on the crystal's structure and ground state.", "Dy is calculated as trivalent, with its 4f electrons held in the core, so their moment and levels are left out. Its PAW file is pslibrary's, regenerated with an added f projector that was set by agreement with VASP."], "caution": "Some of these results are doubtful; see the notes after them.", "structure": {"cell": {"a": 8.7}, "sites": [["Dy", "12e", 0.2872, 0, 0], ["Ni", "24h", 0, 0.3301, 0.3301], ["Si", "8c", 0.25, 0.25, 0.25]], "relaxed_in": "r²SCAN", "starting_structure": "a calculated one from the Materials Project"}, "values": {"plasma_frequency_eV": 1.34, "rms_fermi_velocity_1e5_m_per_s": 2.19, "resistivity_times_mean_free_path_1e-16_ohm_m2": 65.2}, "ground_state": {"method": "r²SCAN", "program": "our DFT code", "energy_above_hull_meV_per_atom": 0, "magnetic_order_without_4f_moments": "none"}, "notes_on_the_results": {"notes": ["On their own k-mesh, these sums have 0.21 states per eV and atom at the Fermi level.", "In this method it has few carriers, whose number rests on a slight overlap of the bands, so these figures are only rough."]}, "run_times": {"this_property": ["Our DFT code, r²SCAN single point with band energies, 12 runs (22 atoms, 6×6×6 k-mesh): from 10 s (bands at 16 k-points) to 52 s (bands at 529 k-points) on 16 vCPUs (AMD EPYC), summing to 7.9 min.", "BoltzTraP2, band interpolation and Boltzmann transport, 6 runs (22 atoms): from 4 s (11 bands, 16 irreducible k-points) to 24 s (12 bands, 1,059 irreducible k-points) on 4 vCPUs (AMD EPYC), summing to 55 s.", "Together these used 2.2 vCPU-hours."]}}